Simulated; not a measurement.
{"formula": "Ba2SiSe2S2", "space_group": "P2_1/m", "property": "refractive index and optical absorption", "method": {"name": "r²SCAN+rVV10 by independent particles, moved to HSE06's gap, without excitons, local fields, phonons or spin–orbit coupling", "program": "dft", "known_error": "In our tests on 54 crystals with direct gaps over 1.2 eV, it missed the refractive index measured below the gap by 3% on average, while Abbe numbers were about a quarter too high, and absorption near the edge was often only half the measured."}, "notes": ["The onsets share the error of HSE06's gap. In our tests on 150 semiconductors to which it gave 1 to 4 eV, HSE06 missed the measured gap by 0.3 eV on average, and was up to about 1 eV too narrow in ionic ones.", "The remaining notes are on the crystal's structure and ground state.", "The gap in r²SCAN+rVV10 is typically 20 to 30% too narrow, by our tests."], "structure": {"cell": {"a": 6.851, "b": 6.801, "c": 9.001, "beta": 108.96}, "sites": [["Ba", "2e", 0.208, 0.25, 0.0418], ["Ba", "2e", 0.2745, 0.25, 0.5724], ["Si", "2e", 0.8013, 0.25, 0.2127], ["Se", "2e", 0.5938, 0.25, 0.3654], ["Se", "2e", 0.6426, 0.25, 0.9467], ["S", "4f", 0.0025, 0.502, 0.7304]], "relaxed_in": "r²SCAN+rVV10", "starting_structure": "a calculated one from the Open Quantum Materials Database"}, "values": {"refractive_index_at_long_wavelengths": 2.23, "electronic_permittivity": 4.99, "refractive_index_at_589_nm": 2.33, "refractive_index_at_589_nm_by_polarisation": {"along b": 2.29, "nearly perpendicular to the bc plane": 2.31, "at 10° from c": 2.38}, "birefringence_at_long_wavelengths": 0.079, "birefringence_at_589_nm": 0.092, "abbe_number": 19, "onset_of_direct_absorption_at_1_per_μm_eV": 4.03, "onset_above_band_gap_eV": 0.32, "onset_of_direct_absorption_at_10_per_μm_eV": 4.33, "direct_absorption_at_589_nm_per_μm": 0, "efficiency_of_an_ideal_solar_cell_0.5_μm_thick_by_direct_absorption_percent": 0.1}, "ground_state": {"method": "r²SCAN+rVV10", "program": "dft", "energy_above_hull_meV_per_atom": 0, "magnetic_order": "none"}, "notes_on_the_results": {"notes": ["Every transition is moved up by 0.55 eV, which makes the least direct gap 3.82 eV, as in HSE06. The band gap in HSE06 is 3.71 eV, and without phonons nothing is absorbed between the two.", "The transition across r²SCAN+rVV10's least direct gap, at Γ, is weak: its Kane energy 2|p|²/m is 0.36 eV, as a mean over polarisations. The first transition at that point whose mean Kane energy is 1 eV or more lies 0.53 eV higher.", "The polarisations' onsets lie close together: their spread, from where one reaches 1 per μm to where all do, is 0.06 eV.", "Up to 11 eV, the mean ε₂, smoothed, has a peak of 9.1 at 7.7 eV."]}, "run_times": {"this_property": ["HSE06 single point with band energies (14 atoms, 18 k-points, bands at 8 k-points): 24 s on 16 vCPUs (AMD EPYC).", "r²SCAN+rVV10 single point with independent-particle optics, 2 runs (14 atoms, 48 k-points): 47 s (1 k-point for the optics, 51 empty bands) and 12 min (91 empty bands) on 4 vCPUs (AMD EPYC).", "Together these used 58 vCPU-minutes."]}}